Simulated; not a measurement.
{"formula": "La3Pt2Zn2Si4", "space_group": "Immm", "property": "Bader charges", "method": {"name": "r²SCAN, with Bader's analysis of the density", "program": "our DFT code", "known_error": "In our tests on over 100 crystals, our DFT code's and VASP's mean charges of an element differed by 0.01 e in the median, and by about 0.3 e at most, in perchlorates, where our DFT code's match a calculation with all the electrons."}, "notes": ["Sites are numbered by element in the order of the structure's list, and are given only where an element's atoms differ by 0.05 e or more.", "A Bader charge is not an oxidation state: in a salt it's usually smaller, and in an alloy it also counts how the atoms share the space.", "Our own script averages the atoms' charges, and gives any maximum of the density on a bond between two like atoms of a non-metal or metalloid to those atoms.", "Electrons between the atoms, as in an electride, count as an atom's unless the density has a maximum there.", "The values leave out spin–orbit coupling."], "structure": {"cell": {"a": 4.26, "b": 4.254, "c": 24.988}, "sites": [["La", "2a", 0, 0, 0], ["La", "4j", 0.5, 0, 0.3534], ["Pt", "4j", 0.5, 0, 0.0952], ["Zn", "4i", 0, 0, 0.2497], ["Si", "4i", 0, 0, 0.4513], ["Si", "4j", 0.5, 0, 0.1918]], "relaxed_in": "r²SCAN", "starting_structure": "a calculated one from the Open Quantum Materials Database"}, "values": {"mean_charges_e": {"La": 1.61, "Pt": -1.71, "Zn": -0.02, "Si": -0.34}, "charges_of_unlike_sites_e": {"Si1": -0.2, "Si2": -0.49}, "mean_basin_volumes_Å3": {"La": 21.2, "Pt": 26.8, "Zn": 15.8, "Si": 19.4}}, "ground_state": {"method": "r²SCAN", "program": "our DFT code", "energy_above_hull_meV_per_atom": 10, "magnetic_order": "none"}, "run_times": {"this_property": ["Our DFT code, r²SCAN single point with Bader charges (11 atoms, 400 k-points): 53 s on 4 vCPUs (AMD EPYC)."]}}